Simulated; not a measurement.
{"formula": "C4H7InO5", "space_group": "Cmcm", "property": "dielectric response", "method": {"name": "r²SCAN perturbation theory for the field, and r²SCAN+rVV10 finite displacements for the vibrations, at 0 K", "program": "dft", "known_error": "In our tests against measurements, in r²SCAN, electronic permittivities of main-group and closed-shell compounds were typically 4% too high (65 crystals), but no tested crystal was molecular or hydrogen-bonded."}, "notes": ["Harmonic stretches of bonds to H lie several per cent above the real ones.", "The indices and the reflectance, at normal incidence, hold well below the gap and above the vibrations, and the polarisability is by Clausius and Mossotti's relation. A single permittivity is a mean over directions, and the single index and the reflectance follow from the mean electronic permittivity. The principal indices are listed lowest first, and the birefringence is their spread.", "Tensors have x along a and y in the plane of a and b, and a Born tensor is that of the atom at its site's listed position, with a row for each direction of the field. An element's sites are numbered in the structure's order.", "The listed frequencies are harmonic, at Γ and transverse, with each degenerate set given once, and a negative one is imaginary. Stability away from Γ wasn't calculated.", "The remaining notes are on the crystal's structure and ground state.", "The gap in r²SCAN+rVV10 is typically 20 to 30% too narrow, by our tests."], "values": {"static_permittivity": null, "electronic_permittivity": 2.43, "ionic_permittivity": null, "refractive_index": 1.56, "principal_refractive_indices": [1.521, 1.538, 1.613], "birefringence": 0.093, "reflectance_below_the_gap": 0.048, "electronic_polarisability_Å3_per_formula_unit": 13.3, "static_permittivity_tensor": null, "electronic_permittivity_tensor": [[2.37, 0, 0], [0, 2.31, 0], [0, 0, 2.6]], "born_charges_e": [{"site": "In", "mean": 3.31, "tensor": [[3.24, 0, 0], [0, 2.95, -0.27], [0, -0.65, 3.74]]}, {"site": "H1", "mean": 0.31, "tensor": [[0.37, 0, 0], [0, 0.23, 0], [0, 0, 0.32]]}, {"site": "H2", "mean": 0.08, "tensor": [[0.04, -0.04, 0], [-0.04, 0.04, 0], [0, 0, 0.15]]}, {"site": "H3", "mean": 0.07, "tensor": [[0.05, -0.01, 0.05], [-0.06, 0.12, -0.05], [0.04, -0.03, 0.03]]}, {"site": "C1", "mean": 1.69, "tensor": [[1.09, -0.68, 0], [-0.71, 1.01, 0], [0, 0, 2.98]]}, {"site": "C2", "mean": -0.23, "tensor": [[-0.22, 0.32, 0], [0.2, -0.38, 0], [0, 0, -0.09]]}, {"site": "O1", "mean": -1.29, "tensor": [[-0.96, 0, 0], [0, -1.17, 0], [0, 0, -1.74]]}, {"site": "O2", "mean": -1.42, "tensor": [[-1.17, -0.43, -0.42], [-0.42, -0.96, -0.39], [-0.64, -0.6, -2.13]]}], "infrared_active_frequencies_cm-1": [-175, 50, 84, 111, 132, 139, 146, 149, 173, 189, 197, 226, 315, 320, 438, 526, 546, 618, 625, 660, 666, 831, 962, 963, 1039, 1069, 1075, 1370, 1375, 1418, 1423, 1439, 1481, 1499, 1558, 3032, 3034, 3115, 3119, 3155, 3843], "permittivity_that_each_adds": null, "other_optical_frequencies_cm-1": [-183, -88, -54, -24, 75, 95, 102, 117, 118, 121, 122, 144, 159, 170, 180, 186, 189, 253, 272, 276, 284, 383, 478, 533, 547, 560, 617, 627, 658, 669, 842, 958, 965, 1040, 1041, 1048, 1061, 1078, 1375, 1387, 1423, 1429, 1437, 1448, 1453, 1473, 1492, 1544, 1569, 1618, 3032, 3033, 3115, 3117, 3153, 3158, 3160, 3843], "highest_polar_longitudinal_frequency_cm-1": 3845}, "structure": {"cell": {"a": 14.525, "b": 6.527, "c": 7.29}, "sites": [["In", "4a", 0, 0, 0], ["H", "4c", 0, 0.3067, 0.25], ["H", "8g", 0.1811, 0.4272, 0.25], ["H", "16h", 0.2542, 0.4045, 0.6272], ["C", "8g", 0.1355, 0.7337, 0.25], ["C", "8g", 0.2122, 0.5799, 0.25], ["O", "4c", 0, 0.1596, 0.25], ["O", "16h", 0.1056, 0.2088, 0.5955]], "relaxed_in": "r²SCAN+rVV10", "starting_structure": "a measured one from the Crystallography Open Database"}, "ground_state": {"method": "r²SCAN+rVV10", "program": "dft", "energy_above_hull_meV_per_atom": 113, "magnetic_order": "none"}, "notes_on_the_results": {"notes": ["The static permittivity is too unsure to count as a result. A vibration at Γ is imaginary, at 183i cm⁻¹, so in r²SCAN+rVV10 the crystal would distort, unless zero-point motion or heat holds it. The ions' response holds only at a minimum. Moving the atoms along the vibration at 183i cm⁻¹ would lower the space group to P2_1/m. From the electrons and the real vibrations alone, the static permittivity would be 3.38 along a, 3.11 along b and 6.11 along c, with a mean of 4.20. That leaves out a polar vibration that came out imaginary or at zero, so a real crystal's value may be far higher for a field along that vibration's dipole.", "The lowest optical vibration's kinetic energy is 81% H and 15% O, and the highest one's 94% H.", "By site, the lowest vibration's kinetic energy is 79% H1 and 14% O1.", "The structure's symmetry forbids piezoelectricity."]}, "run_times": {"this_property": ["r²SCAN+rVV10 finite-difference Γ-point phonons with their ground state (34 atoms, 36 k-points): 2.4 min on 16 vCPUs (AMD EPYC).", "r²SCAN DFPT permittivity and Born charges with their ground state (34 atoms, 36 k-points, further k-points of its own for the field's response): 13 s on 16 vCPUs (AMD EPYC).", "Together these used 41 vCPU-minutes."]}}